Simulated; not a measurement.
{"material": "amorphous Tm₀.₉La₀.₁O₁.₅ on Ga₂AsSb", "family": "amorphous insulators on silicon, germanium and other cubic channels", "design": {"channel": "Ga2AsSb", "host": "Tm", "guest": "La", "share": 0.1, "nitrogen": 0}, "what": "one cell of amorphous Tm₀.₉La₀.₁O₁.₅", "formula": "La4Tm36O60", "method": "Quenched from the melt with the learned potential PET-MAD, which also gave the vibrations, and relaxed with its cell in r²SCAN (our DFT code). The gap with vibrations is from one snapshot, so its difference from the gap at rest is noisy. A gap is at Γ. It passes over one filled level for every 20 anions, and up to as many empty ones that are spread over fewer than ten atoms. The optical permittivity is from r²SCAN in VASP.", "check_against_measurements": {"summary": "This method failed its check, against internal photoemission from one group on 12 channels and photoemission from seven groups on silicon. Between channels, a change in the insulator's conduction edge over the channel's valence edge was 0.68 eV off (root mean square), where 0.5 was allowed and predicting no change gives 0.70. A change of insulator was 0.69 eV off for electrons, against 0.64, and 0.87 for holes, against 0.92. Without silica, both were about twice as far off as predicting no change. Against internal photoemission, the conduction edges of insulators other than silica lay 0.5 eV too low on silicon, on average, and 0.5 eV too high on germanium. Barriers for holes were 0.7 eV too high on average, and Al₂O₃'s and HfO₂'s on silicon 0.9 to 2.3 eV too high. Nine of the alloy channels weren't compared, SiGe among them. The channel's gap, which the barrier for electrons subtracts, is unchecked, as are the density, the permittivity and the bonds.", "properties": {}}, "known_limit": "Where our DFT code holds a lanthanide's 4f shell in the core, it uses pslibrary's PAW files with an added f projector. That projector was set by agreement with VASP, so a repeat in VASP isn't wholly independent.", "caveats": ["The learned potential treated Tm as Lu. DFT has Tm with its 4f shell in the core, so the edges leave out any 4f levels.", "By our own rule, a cell is partly crystallised if its cations' strongest Bragg peak is over half a perfect crystal's. Glassy ones have 0.15 to 0.4 of it, and some lie between.", "The hybrid's gaps of these glasses can miss those of real films by about 2 eV either way. Silica's is 9.9 eV against a measured 8.9 (Afanas'ev and Stesmans, 2000)."], "quench_ps": 14.4, "partly_crystallised": false, "density_g_cm3": 8.748, "optical_permittivity_zz": 3.79, "gap_ev": {"r2scan": 3.993, "hse06": 4.994, "dielectric_dependent_pbe0": 5.858, "dielectric_dependent_pbe0_with_vibrations": 5.654}, "cations": {"La": {"anions_around": 7.0, "median_bond_angstrom": 2.53}, "Tm": {"anions_around": 6.167, "median_bond_angstrom": 2.232}}, "largest_force_left_ev_angstrom": 0.033, "structure_from_learned_potential": {"lattice_angstrom": [[11.3, 0.0, 0.0], [0.0, 11.3, 0.0], [0.0, 0.0, 11.3]], "sites_fractional": [["O", 0.6824, 0.3812, 0.1266], ["Tm", 0.0804, 0.009, 0.1876], ["O", 0.4641, 0.1007, 0.1647], ["O", 0.934, 0.4157, 0.1379], ["Tm", 0.6131, 0.5567, 0.084], ["Tm", 0.0541, 0.4126, 0.739], ["O", 0.5753, 0.057, 0.6725], ["Tm", 0.7048, 0.3794, 0.7546], ["O", 0.8319, 0.8634, 0.368], ["O", 0.5052, 0.7833, 0.8277], ["Tm", 0.9065, 0.1348, 0.6655], ["O", 0.0787, 0.0327, 0.6], ["Tm", 0.0702, 0.6318, 0.3285], ["O", 0.4202, 0.6087, 0.5083], ["O", 0.7451, 0.7123, 0.7415], ["Tm", 0.8612, 0.3571, 0.5079], ["Tm", 0.1089, 0.6994, 0.7241], ["Tm", 0.3644, 0.6758, 0.914], ["O", 0.0327, 0.3419, 0.9214], ["Tm", 0.801, 0.4482, 0.2663], ["O", 0.2386, 0.8373, 0.655], ["O", 0.7508, 0.9474, 0.8878], ["Tm", 0.838, 0.3108, 0.0091], ["La", 0.3329, 0.0023, 0.026], ["O", 0.3029, 0.0779, 0.7504], ["O", 0.7173, 0.6156, 0.2448], ["O", 0.4486, 0.345, 0.2044], ["O", 0.1289, 0.7872, 0.4155], ["O", 0.5053, 0.015, 0.9085], ["Tm", 0.3252, 0.4739, 0.6144], ["Tm", 0.8393, 0.6313, 0.8836], ["O", 0.2397, 0.5903, 0.2854], ["Tm", 0.6582, 0.1084, 0.8438], ["O", 0.0002, 0.0541, 0.3476], ["O", 0.2229, 0.6277, 0.0447], ["O", 0.2211, 0.297, 0.3997], ["O", 0.7652, 0.4642, 0.9158], ["O", 0.3423, 0.2221, 0.977], ["O", 0.7215, 0.4742, 0.4421], ["Tm", 0.7961, 0.6128, 0.5846], ["Tm", 0.5427, 0.2526, 0.066], ["Tm", 0.5349, 0.6729, 0.6712], ["La", 0.8039, 0.0752, 0.2623], ["O", 0.0323, 0.5724, 0.8593], ["O", 0.966, 0.0173, 0.7962], ["O", 0.8273, 0.9746, 0.5943], ["Tm", 0.3383, 0.4846, 0.1497], ["O", 0.8439, 0.2665, 0.3384], ["Tm", 0.1535, 0.2273, 0.0104], ["Tm", 0.5144, 0.9793, 0.2915], ["O", 0.4313, 0.8117, 0.057], ["O", 0.2318, 0.3311, 0.7281], ["O", 0.966, 0.4804, 0.3845], ["O", 0.8266, 0.2096, 0.8323], ["O", 0.2178, 0.8123, 0.88], ["O", 0.6482, 0.0511, 0.4039], ["O", 0.7229, 0.7056, 0.0174], ["Tm", 0.9032, 0.0417, 0.9695], ["Tm", 0.6051, 0.8594, 0.9868], ["O", 0.2086, 0.1416, 0.1829], ["O", 0.4882, 0.8461, 0.5781], ["O", 0.1788, 0.3791, 0.1262], ["La", 0.0518, 0.2965, 0.2825], ["O", 0.0136, 0.2752, 0.5975], ["O", 0.3981, 0.8444, 0.3388], ["Tm", 0.1484, 0.9681, 0.7763], ["O", 0.1248, 0.0377, 0.9677], ["Tm", 0.5759, 0.5905, 0.3871], ["Tm", 0.8555, 0.8656, 0.7476], ["O", 0.9701, 0.1661, 0.1071], ["Tm", 0.3167, 0.7757, 0.4942], ["O", 0.7391, 0.2462, 0.6049], ["O", 0.5697, 0.2771, 0.8644], ["O", 0.451, 0.5241, 0.9973], ["Tm", 0.808, 0.7765, 0.1938], ["O", 0.1997, 0.8705, 0.148], ["O", 0.8735, 0.4632, 0.6747], ["Tm", 0.0886, 0.7802, 0.0222], ["O", 0.6602, 0.9065, 0.1777], ["Tm", 0.4379, 0.9369, 0.732], ["O", 0.3763, 0.5871, 0.748], ["O", 0.723, 0.1496, 0.0429], ["O", 0.9324, 0.9127, 0.1088], ["O", 0.1493, 0.5452, 0.6285], ["O", 0.9694, 0.7881, 0.8723], ["Tm", 0.0667, 0.5022, 0.0366], ["Tm", 0.3889, 0.2471, 0.7971], ["Tm", 0.3476, 0.2151, 0.2838], ["Tm", 0.3315, 0.7403, 0.2026], ["O", 0.4381, 0.3013, 0.6138], ["La", 0.2156, 0.1817, 0.5633], ["O", 0.4167, 0.1139, 0.4229], ["O", 0.9556, 0.7522, 0.6164], ["O", 0.4784, 0.6051, 0.2218], ["O", 0.9901, 0.6654, 0.1531], ["Tm", 0.679, 0.899, 0.5099], ["Tm", 0.5635, 0.1816, 0.5345], ["O", 0.6618, 0.7131, 0.4989], ["Tm", 0.9915, 0.9043, 0.4792], ["O", 0.6355, 0.5193, 0.6627]]}, "structure_after_r2scan": {"lattice_angstrom": [[11.041, -0.051, 0.012], [-0.051, 11.512, -0.24], [0.012, -0.24, 11.352]], "sites_fractional": [["O", 0.6801, 0.3772, 0.1224], ["Tm", 0.0746, 0.0129, 0.1909], ["O", 0.4779, 0.0997, 0.1805], ["O", 0.928, 0.4294, 0.1418], ["Tm", 0.6258, 0.5492, 0.0622], ["Tm", 0.0495, 0.4124, 0.7386], ["O", 0.5729, 0.0451, 0.6713], ["Tm", 0.6723, 0.3728, 0.7563], ["O", 0.9037, 0.7596, 0.3671], ["O", 0.524, 0.7654, 0.8411], ["Tm", 0.8953, 0.1348, 0.6543], ["O", 0.0765, 0.0388, 0.5967], ["Tm", 0.062, 0.6463, 0.3236], ["O", 0.429, 0.6015, 0.514], ["O", 0.7533, 0.7072, 0.708], ["Tm", 0.8426, 0.3747, 0.5191], ["Tm", 0.1315, 0.6896, 0.7185], ["Tm", 0.376, 0.6677, 0.9156], ["O", 0.0233, 0.3467, 0.9246], ["Tm", 0.7869, 0.4508, 0.2693], ["O", 0.2339, 0.8441, 0.6573], ["O", 0.756, 0.9388, 0.8816], ["Tm", 0.8349, 0.3121, 0.0022], ["La", 0.3339, 0.0051, 0.0324], ["O", 0.3014, 0.0781, 0.7616], ["O", 0.7155, 0.6162, 0.2293], ["O", 0.4463, 0.3439, 0.2134], ["O", 0.165, 0.7953, 0.3977], ["O", 0.5093, 0.0009, 0.9149], ["Tm", 0.345, 0.4749, 0.6363], ["Tm", 0.8345, 0.606, 0.8434], ["O", 0.234, 0.5846, 0.2739], ["Tm", 0.6569, 0.0981, 0.8436], ["O", 0.9639, 0.0245, 0.3414], ["O", 0.2297, 0.6404, 0.0398], ["O", 0.218, 0.2992, 0.4056], ["O", 0.7479, 0.4623, 0.9144], ["O", 0.3421, 0.2213, 0.993], ["O", 0.7063, 0.499, 0.4447], ["Tm", 0.8349, 0.6495, 0.5157], ["Tm", 0.5384, 0.2461, 0.0717], ["Tm", 0.5607, 0.6689, 0.6703], ["La", 0.7896, 0.1006, 0.2568], ["O", 0.0285, 0.58, 0.8585], ["O", 0.9548, 0.0319, 0.7911], ["O", 0.8264, 0.9597, 0.5859], ["Tm", 0.3446, 0.48, 0.1448], ["O", 0.8414, 0.2817, 0.3438], ["Tm", 0.1449, 0.2302, 0.016], ["Tm", 0.5287, 0.9432, 0.262], ["O", 0.4546, 0.8432, 0.1034], ["O", 0.2294, 0.3385, 0.7463], ["O", 0.9492, 0.5074, 0.3982], ["O", 0.8109, 0.2192, 0.8195], ["O", 0.2706, 0.8459, 0.895], ["O", 0.6363, 0.0368, 0.4018], ["O", 0.7388, 0.6987, 0.001], ["Tm", 0.9045, 0.0368, 0.9714], ["Tm", 0.6201, 0.8543, 0.9874], ["O", 0.199, 0.1529, 0.1916], ["O", 0.4821, 0.831, 0.6069], ["O", 0.1725, 0.3867, 0.1232], ["La", 0.0566, 0.3249, 0.2891], ["O", 0.9971, 0.283, 0.598], ["O", 0.4436, 0.805, 0.3575], ["Tm", 0.138, 0.9711, 0.7775], ["O", 0.1167, 0.0403, 0.9719], ["Tm", 0.5637, 0.6215, 0.3699], ["Tm", 0.8678, 0.8612, 0.7379], ["O", 0.963, 0.1705, 0.1131], ["Tm", 0.328, 0.7647, 0.5069], ["O", 0.7211, 0.2539, 0.5962], ["O", 0.5646, 0.2627, 0.8734], ["O", 0.4521, 0.5101, 0.9853], ["Tm", 0.8301, 0.7632, 0.181], ["O", 0.2032, 0.8797, 0.1522], ["O", 0.8477, 0.48, 0.6845], ["Tm", 0.1017, 0.7899, 0.0121], ["O", 0.696, 0.9056, 0.1769], ["Tm", 0.4138, 0.9148, 0.7592], ["O", 0.3246, 0.631, 0.7444], ["O", 0.725, 0.1454, 0.0384], ["O", 0.9458, 0.9027, 0.0908], ["O", 0.147, 0.5273, 0.6244], ["O", 0.0225, 0.8148, 0.8394], ["Tm", 0.0642, 0.5117, 0.037], ["Tm", 0.3798, 0.2439, 0.8103], ["Tm", 0.3497, 0.2098, 0.2931], ["Tm", 0.322, 0.742, 0.2147], ["O", 0.4309, 0.2871, 0.6272], ["La", 0.2188, 0.1871, 0.5682], ["O", 0.3861, 0.1127, 0.4437], ["O", 0.98, 0.7555, 0.6044], ["O", 0.4744, 0.6121, 0.1996], ["O", 0.0027, 0.672, 0.1388], ["Tm", 0.6445, 0.9126, 0.5354], ["Tm", 0.548, 0.1694, 0.5394], ["O", 0.6676, 0.7334, 0.488], ["Tm", 0.0111, 0.8959, 0.4757], ["O", 0.5385, 0.4954, 0.7166]]}, "run_times": ["r²SCAN and HSE06 on the channel's crystal in our DFT code (8 atoms): 91 s on 16 vCPUs (AMD EPYC).", "melt, quench and vibrations of the glass with PET-MAD, 6 runs (100 atoms): 745 to 1,384 s each on 4 vCPUs (AMD EPYC, Intel Xeon).", "r²SCAN relaxation of the glass in our DFT code, 6 runs (100 atoms): 175 to 673 s each on 16 vCPUs (AMD EPYC, Intel Xeon).", "levels of the glass in our DFT code, once with HSE06 and twice with dielectric-dependent PBE0, 6 runs (100 atoms): 272 to 358 s each on 16 vCPUs (AMD EPYC, Intel Xeon).", "melt and quench of the insulator on the channel with PET-MAD, 10 runs (235 atoms): 714 to 1,458 s each on 16 vCPUs (AMD EPYC, Intel Xeon).", "r²SCAN relaxation of the stack in our DFT code, 10 runs (235 atoms): 340 to 862 s each on 16 vCPUs (AMD EPYC, Intel Xeon)."]}